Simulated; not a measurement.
{"formula": "CaAg2F6", "space_group": "P-1", "property": "Bader charges", "method": {"name": "r²SCAN+rVV10, with Bader's analysis of the density", "program": "our DFT code", "known_error": "In our tests on over 100 crystals, our DFT code's and VASP's mean charges of an element differed by 0.01 e in the median, and by about 0.3 e at most, in perchlorates, where our DFT code's match a calculation with all the electrons."}, "notes": ["A Bader charge is not an oxidation state: in a salt it's usually smaller, and in an alloy it also counts how the atoms share the space.", "Our own script averages the atoms' charges, and gives any maximum of the density on a bond between two like atoms of a non-metal or metalloid to those atoms.", "The remaining notes are on the crystal's structure and ground state.", "Without a U, the gap in r²SCAN+rVV10 of a compound with moments on an open d shell can be several times too narrow.", "r²SCAN+rVV10 can choose the wrong magnetic order, or give one to a crystal that really has none."], "caution": "The crystal's structure or ground state is in some doubt; see the notes after the results.", "values": {"mean_charges_e": {"Ag": 1.28, "Ca": 1.7, "F": -0.71}, "mean_basin_volumes_Å3": {"Ag": 14.9, "Ca": 11.4, "F": 13.3}}, "structure": {"cell": {"a": 3.898, "b": 5.44, "c": 6.246, "alpha": 104.49, "beta": 105.08, "gamma": 97.99}, "sites": [["Ag", "2i", 0.3498, 0.3371, 0.6663], ["Ca", "1a", 0, 0, 0], ["F", "2i", 0.1331, 0.8842, 0.3388], ["F", "2i", 0.1836, 0.3846, 0.3232], ["F", "2i", 0.4692, 0.7573, 0.016]], "relaxed_in": "r²SCAN+rVV10", "starting_structure": "a calculated one from the Alexandria database"}, "ground_state": {"method": "r²SCAN+rVV10", "program": "our DFT code", "energy_above_hull_meV_per_atom": 58, "magnetic_order": "antiferromagnetic", "kind_of_order_is_decided_in_this_method": false}, "notes_on_the_results": {"notes": ["The remaining notes are on the crystal's structure and ground state.", "The crystal's relaxation began in space group C2/m with 9 atoms in the primitive cell, and didn't keep that symmetry.", "The magnetic order is undecided, since a start with parallel spins from this structure ends lower.", "Against the structure on which the magnetic orders were first compared, the lowest one's relaxation strains the crystal by up to 14.2% and shifts atoms by up to 0.66 Å.", "Relaxed from the crystal's structure, a start with parallel spins ends as low or lower, so the magnetic order is in doubt."]}, "run_times": {"this_property": ["Our DFT code, r²SCAN+rVV10 single point with Bader charges (18 atoms, 180 k-points, spin-polarised): 24 s on 16 vCPUs (AMD EPYC)."]}}